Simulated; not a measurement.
{"material": "amorphous Ga₆₃Zn₃₂Mg₅ oxide", "nominal_atomic_percent": {"Ga": 27.21, "Mg": 2.16, "O": 56.8, "Zn": 13.82}, "how_its_cells_were_made": "The learned potential PET-MAD-S 1.6 cooled 6 melts of about 100 atoms (starting temperature 2800 to 3100 K) at 62 to 68 K/ps, with its pressure corrected to DFT's, to 45% of their starting temperature, and then to 300 K in a few ps. VASP, in r²SCAN+rVV10 without spin, then relaxed each glass's atoms and volume at 0 K. Springs kept the hot anions from pairing. So fast a quench leaves more disorder than a real glass has, and the composition may really crystallise or unmix.", "cell": "Number 4 of 6. One cell's values scatter about the glass's.", "atoms_in_the_cell": {"Ga": 28, "Mg": 2, "O": 58, "Zn": 14}, "structure": {"method": "A learned potential's quench, last relaxed in r²SCAN+rVV10 by our DFT code.", "cubic_cell_side_angstrom": 10.722, "positions_angstrom": {"Ga": [[3.09, 3.38, 7.79], [5.77, 9.52, 4.53], [8.74, 7.57, 8.88], [8.43, 0.23, 4.8], [1.66, 0.78, 9.33], [4.52, 0.94, 6.21], [7.03, 6.1, 0.47], [10.03, 6.92, 1.12], [9.27, 6.32, 4.26], [6.73, 6.8, 6.18], [3.72, 5.67, 10.12], [2.23, 1.37, 2.23], [10.6, 9.96, 7.1], [0.99, 7.82, 5.47], [0.51, 4.23, 2.7], [2.99, 9.16, 7.63], [10.47, 2.53, 0.21], [3.88, 2.53, 0.16], [7.13, 3.24, 0.56], [0.61, 0.44, 4.19], [9.35, 3.15, 5.16], [1.93, 2.93, 5.15], [3.64, 9.93, 0.03], [8.37, 0.99, 1.98], [4.77, 7.71, 2.13], [7.57, 2.14, 7.23], [5.42, 1.97, 3.26], [3.45, 6.93, 4.4]], "Mg": [[9.04, 4.77, 8.51], [6.17, 4.92, 8.66]], "O": [[10.12, 6.97, 5.67], [9.94, 9.14, 8.75], [3.39, 4.31, 0.58], [6.8, 4.72, 1.67], [9.54, 0.74, 3.41], [5.1, 5.95, 5.89], [8.66, 10.18, 0.96], [4.1, 4.78, 8.45], [4.24, 7.97, 8.19], [7.38, 9.89, 3.67], [5.31, 3.65, 3.96], [5.32, 10.11, 10.2], [0.74, 0.79, 7.72], [3.43, 10.29, 6.35], [3.8, 2.65, 6.19], [6.02, 0.78, 7.29], [2.87, 0.84, 0.5], [6.49, 7.56, 1.68], [3.46, 8.49, 1.14], [2.54, 6.76, 5.94], [0.49, 8.26, 0.62], [5.46, 6.38, 10.13], [5.25, 0.61, 4.51], [4.49, 8.47, 3.81], [7.62, 4.56, 9.96], [0.16, 2.13, 5.18], [3.93, 2.31, 2.15], [10.66, 3.56, 9.44], [10.18, 6.36, 8.92], [8.51, 7.16, 0.07], [0.16, 5.3, 1.23], [2.16, 6.45, 9.69], [8.82, 10.46, 6.51], [9.75, 4.46, 3.88], [2.27, 1.37, 4.11], [0.35, 9.71, 5.25], [7.41, 8.92, 8.94], [1.57, 3.73, 6.85], [1.77, 7.53, 3.72], [7.86, 1.99, 5.26], [0.87, 2.66, 1.73], [6.72, 1.74, 2.03], [2.01, 4.24, 3.78], [2.9, 2.21, 9.18], [7.49, 6.08, 4.65], [9.16, 3.42, 7.02], [0.13, 0.8, 10.4], [1.19, 10.47, 2.44], [7.99, 1.36, 8.91], [7.55, 6.35, 7.81], [6.43, 3.57, 7.32], [6.39, 8.62, 6.01], [5.62, 2.58, 10.31], [4.31, 6.07, 2.95], [8.82, 2.48, 0.95], [2.42, 9.8, 9.34], [9.33, 7.39, 2.75], [1.26, 8.55, 7.31]], "Zn": [[5.66, 8.31, 9.42], [1.76, 8.53, 2.16], [6.1, 0.93, 9.36], [7.14, 9.84, 7.29], [7.96, 8.7, 2.17], [0.12, 2.61, 7.59], [6.28, 5.28, 3.41], [3.62, 4.26, 2.61], [5.39, 3.98, 5.83], [3.75, 6.35, 7.3], [10.64, 10.09, 0.98], [8.76, 10.46, 9.63], [0.86, 7.91, 9.22], [0.77, 5.21, 9.97]]}}, "density": {"method": "The volume that VASP's r²SCAN+rVV10 gave after the learned potential's quench.", "known_error": "It was 4% from the measured density (root mean square) in 45 oxide glasses and dense films.", "g_per_cm3": 5.18}, "thermal_conductivity": {"method": "Calculated by the harmonic theory of Allen and Feldman, in r²SCAN+rVV10 without spin, by our plane-wave PAW DFT code. That relaxed the cell's atoms again at its volume, to 0.003 eV/Å, and found its force constants by perturbation theory, at 500 eV and Γ. They were interpolated to 4×4×4 wavevectors, with the long-ranged forces of the Born charges. A mode's diffusivity sums its couplings to the others by the heat flux, and we gave that sum's delta function a Gaussian's standard deviation of 1 meV, which is four spacings of the lower half of the modes. The modes have Bose–Einstein statistics, and the structure is frozen at every temperature. Anharmonicity, the long free paths of sound waves, any electrons' heat and a film's interfaces are left out.", "known_error": "It usually reads low, and it failed its check on films. For about 55 bulk oxide glasses at room temperature, it gave a median 0.8 of the measured value, and 0.65 to 1.1 for eight in ten. About a quarter of those were measured as diffusivities, which we multiplied by our own heat capacities. For 19 oxide and nitride films the median was 0.8 too, but that range was 0.5 to 1.6, and it predicted the changes between one laboratory's films no better than assuming none. In–Zn and In–Ga–Zn oxides read 0.45 to 0.75, and no oxide of Hf or Zr could be checked. Other temperatures are nearly unchecked, and the cold values can be much lower still, as Si₃N₄'s was at 100 K.", "at_300_k_w_per_m_k": 0.831, "along_x_y_and_z_at_300_k_w_per_m_k": [0.822, 0.807, 0.865], "by_temperature_w_per_m_k": {"100 K": 0.487, "150 K": 0.63, "200 K": 0.723, "250 K": 0.787, "300 K": 0.831, "400 K": 0.887, "500 K": 0.917, "600 K": 0.935}}, "dielectric_response": {"method": "Perturbation theory in r²SCAN+rVV10 by our DFT code, on a shifted 2×2×2 mesh, with the ions' part from the harmonic modes at Γ. One soft mode can dominate that part in a cell.", "known_error": "These weren't themselves checked against measurements. In 356 oxide cells both constants were a median 2% above those of a method in VASP, whose static constant erred by about 25% against measured oxides. That one was 1.6 to 1.8 times too high for five of nine films with much La or Zr, and only 0.4 to 0.6 of the four highest measured constants, those of Nb₂O₅, SrTa₂O₆, LaLuO₃ and a bismuth borate.", "electronic_dielectric_constant": 3.63, "static_dielectric_constant": 12.0, "mean_born_charges_e": {"Ga": 2.88, "Mg": 2.13, "O": -1.97, "Zn": 2.11}}, "run_times": ["r²SCAN+rVV10 relaxation, perturbation theory with a field and Allen–Feldman sums in our DFT code (102 atoms): 698 s on 16 vCPUs (AMD EPYC)."]}